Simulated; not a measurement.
{"formula": "Bi(HSeO3)(SeO3)", "space_group": "Cc", "property": "point defect", "of": {"defect": "Mg on Bi's site"}, "method": {"name": "HSE06 supercell at one k-point, with the atoms held where r²SCAN+rVV10 left them after a search in PBEsol, and corrected for its size", "program": "VASP 6.6.1, with our DFT code for the band gap and the permittivities, and pydefect 0.10.1 for the correction", "known_error": "Only two deep acceptors' levels were checked, which were 0.06 and 0.13 eV deeper than measured; it binds localised holes less deeply than our study in r²SCAN, by up to 2 eV in the widest gaps."}, "notes": ["Charges from +1 to −1 were calculated, in a supercell of 120 atoms whose images lie 11.0 Å apart. There, at one k-point, VASP relaxed eight defect structures with PBEsol, and then, with r²SCAN+rVV10, the best at each charge that the defect held. A relaxation stops, often at its first step in the second functional, once it is predicted to gain under 4 meV more in the first or 8 meV in the second, and that gain is counted. One that runs out of steps may have up to 50 meV left. The size correction (after Kumagai and Oba) uses a static permittivity of 8.6 to 18.9 by axis.", "In such a compound of Bi, HSE06's gap may be too wide as well as too narrow, and the levels' depths err with it.", "The remaining notes are on the crystal's structure and ground state.", "Without spin–orbit coupling, a wide gap in r²SCAN+rVV10 of an oxide of Bi is typically within about 10% of the measured edge of absorption.", "With spin–orbit coupling a gap in r²SCAN+rVV10 is usually too narrow, so it needn't be nearer the real one than the gap without."], "caution": "Some of these results are doubtful; see the notes after them.", "structure": {"cell": {"a": 5.483, "b": 7.547, "c": 13.939, "beta": 89.24}, "sites": [["Bi", "4a", 0, 0.1936, 0], ["H", "4a", -0.0843, 0.1082, 0.7994], ["Se", "4a", 0.456, 0.0667, 0.1404], ["Se", "4a", 0.478, 0.3081, 0.822], ["O", "4a", 0.2599, 0.2468, 0.3576], ["O", "4a", 0.2215, 0.3257, 0.6235], ["O", "4a", 0.3267, 0.3543, 0.9256], ["O", "4a", 0.2435, 0.2313, 0.1299], ["O", "4a", 0.4093, -0.0261, 0.0276], ["O", "4a", 0.5592, 0.5278, 0.789]], "relaxed_in": "r²SCAN+rVV10", "starting_structure": "a calculated one from the Materials Project"}, "values": {"host_band_gap_eV": 4.88, "stable_charges": null, "transition_levels": [{"charges": "+1/0", "above_valence_band_eV": null, "below_conduction_band_eV": null}, {"charges": "0/-1", "above_valence_band_eV": null, "below_conduction_band_eV": null}]}, "ground_state": {"method": "r²SCAN+rVV10", "program": "our DFT code", "energy_above_hull_meV_per_atom": 27, "magnetic_order": "none"}, "notes_on_the_results": {"notes": ["VASP then ran HSE06 on three of the defect's structures and on the perfect cell, with the atoms held. Those are the states that were stable in r²SCAN or might become so, and the hybrid hasn't tested any other charge. The valence-band top is the perfect cell's highest level, moved by r²SCAN's step from its k-point to the true top, and the gap of 4.9 eV is HSE06's by our DFT code. These values leave out spin–orbit coupling, which narrows the ground state's gap by 0.75 eV.", "As the Fermi level rises through the gap, the defect's charge seems to go from +1 to 0, then −1. (+1/0) isn't settled: at a charge of 0, the study in r²SCAN traps its hole, and the hybrid binds it less than that study does, and by under 0.6 eV if at all, on a structure from that study. The charge of +1 may not be stable at all, since the state at a charge of 0 may lie lower. (0/−1) isn't settled: at a charge of 0, the study in r²SCAN traps its hole, and the hybrid binds it less than that study does, and by under 0.6 eV if at all, on a structure from that study. Whatever that state's energy, the charges +1 and −1 cross 0.46 eV above the valence-band top and 4.42 eV below the conduction-band bottom, so the acceptor level is at least that deep.", "Counting from the valence-band top, the study from r²SCAN+rVV10's energies, in the same gap, has (0/−1) at 1.14 eV.", "At a charge of −1, it has 5 O at 1.99 to 2.09 Å, where Bi had 5 O at 2.21 to 2.44 Å, and lies 0.6 Å off the site. At a charge of +1, it has 6 O at 2.01 to 2.43 Å, where Bi had 5 O at 2.21 to 2.44 Å, and lies 0.4 Å off the site, and one O atom has moved 1.1 Å off its site.", "The study in r²SCAN traps a hole 1.14 eV from the valence-band top, at a charge of 0. Methods can differ by half an eV or more on such a carrier, even on one structure.", "These further numbers aren't settled. A state at a charge of 0 isn't counted, since a carrier is bound less than in the study in r²SCAN. If it is counted, then by HSE06's own states, at +1, 0 and −1, (+1/0) lies 0.43 eV above the valence-band top, and (0/−1) lies 0.49 eV above the valence-band top.", "Places off the site weren't searched at a charge of −1, and so small an ion may lie lower at one. This Mg has no valence electron left to give once the defect's charge is −1, so at +1 the further holes are on the host's atoms, some of which may have formed a new bond. Only the nearest neighbours are listed, so longer bonds may be left out.", "No starting structure put a second hole into the first one's distortion, so a state with two may lie lower than any here, which would deepen its level or add one.", "The remaining notes are on the crystal's structure and ground state.", "The crystal's relaxation moved far from the starting structure."]}, "run_times": {"this_property": ["Our DFT code, r²SCAN single point (20 atoms, 30 k-points): 12 s on 4 vCPUs (Intel Xeon).", "Our DFT code, r²SCAN single point (20 atoms, 144 k-points): 11 s on 16 vCPUs (Intel Xeon).", "Our DFT code, r²SCAN single point with band energies, 2 runs (20 atoms, 30 k-points): 17 s (bands at 45 k-points) and 68 s (bands at 79 k-points) on 16 vCPUs (Intel Xeon).", "Our DFT code, r²SCAN single point with band energies, 2 runs (20 atoms): 22 s (30 k-points, bands at 15 k-points) and 26 s (72 k-points, bands at 4 k-points) on 4 vCPUs (Intel Xeon).", "Our DFT code, HSE06 single point with band energies (20 atoms, 30 k-points, bands at 4 k-points): 14 min on 16 vCPUs (Intel Xeon).", "Our DFT code, r²SCAN DFPT Γ-point phonons, permittivity and Born charges with their ground state (20 atoms, 30 k-points, 144-point k-mesh for the field's response in a reduced basis): 16 min on 16 vCPUs (Intel Xeon).", "pydefect, finite-size charge corrections, 18 runs: 2 to 4 s each on 4 vCPUs (Intel Xeon), summing to 51 s.", "Its runs, timed or not, include those on the perfect crystal, and the semilocal search for the defect's structures."]}}